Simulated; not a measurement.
{"formula": "YRhAl4", "space_group": "Cmcm", "property": "Bader charges", "method": {"name": "r²SCAN, with Bader's analysis of the density", "program": "our DFT code", "known_error": "In our tests on over 100 crystals, our DFT code's and VASP's mean charges of an element differed by 0.01 e in the median, and by about 0.3 e at most, in perchlorates, where our DFT code's match a calculation with all the electrons."}, "notes": ["Sites are numbered by element in the order of the structure's list, and are given only where an element's atoms differ by 0.05 e or more.", "A Bader charge is not an oxidation state: in a salt it's usually smaller, and in an alloy it also counts how the atoms share the space.", "Our own script averages the atoms' charges, and gives any maximum of the density on a bond between two like atoms of a non-metal or metalloid to those atoms.", "Electrons between the atoms, as in an electride, count as an atom's unless the density has a maximum there."], "values": {"mean_charges_e": {"Y": 1.55, "Rh": -4.13, "Al": 0.64}, "charges_of_unlike_sites_e": {"Al1": -0.48, "Al2": 0.39, "Al3": 1.33}, "mean_basin_volumes_Å3": {"Y": 16.1, "Rh": 33.4, "Al": 14.6}}, "structure": {"cell": {"a": 4.157, "b": 15.764, "c": 6.598}, "sites": [["Y", "4c", 0, 0.3818, 0.25], ["Rh", "4c", 0, 0.7233, 0.25], ["Al", "4a", 0, 0, 0], ["Al", "4c", 0, 0.5723, 0.25], ["Al", "8f", 0, 0.1861, 0.0517]], "relaxed_in": "r²SCAN", "starting_structure": "a calculated one from the Alexandria database"}, "ground_state": {"method": "r²SCAN", "program": "our DFT code", "energy_above_hull_meV_per_atom": 82, "magnetic_order": "none"}, "run_times": {"this_property": ["Our DFT code, r²SCAN single point with Bader charges (12 atoms, 384 k-points): 44 s on 4 vCPUs (Intel Xeon)."]}}